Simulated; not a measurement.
{"material": "amorphous Ta₆₄Y₃₁Ti₅ oxide", "nominal_atomic_percent": {"O": 68.4, "Ta": 20.22, "Ti": 1.58, "Y": 9.79}, "how_its_cells_were_made": "The learned potential PET-MAD-S 1.6 cooled 6 melts of about 100 atoms (starting temperature 4400 to 4500 K) at 96 to 99 K/ps, with its pressure corrected to DFT's, to 45% of their starting temperature, and then to 300 K in a few ps. VASP, in r²SCAN+rVV10 without spin, then relaxed each glass's atoms and volume at 0 K. Springs kept the hot anions from pairing. So fast a quench leaves more disorder than a real glass has, and the composition may really crystallise or unmix.", "cell": "Number 5 of 6. One cell's values scatter about the glass's.", "atoms_in_the_cell": {"O": 69, "Ta": 20, "Ti": 2, "Y": 10}, "structure": {"method": "A learned potential's quench, last relaxed in r²SCAN+rVV10 by our DFT code.", "cubic_cell_side_angstrom": 11.09, "positions_angstrom": {"O": [[7.48, 9.96, 1.32], [0.82, 3.68, 9.27], [0.99, 8.11, 0.27], [5.42, 5.28, 8.42], [9.83, 9.71, 0.51], [10.17, 3.98, 7.46], [8.05, 6.43, 8.17], [10.29, 1.16, 10.14], [2.34, 1.71, 0.22], [6.82, 5.3, 5.92], [1.45, 10.95, 6.38], [3.36, 5.62, 1.2], [7.81, 6.73, 0.63], [8.99, 3.69, 5.31], [3.28, 1.92, 5.37], [7.84, 8.96, 7.08], [2.31, 8.49, 6.74], [3.7, 7.93, 2.13], [10.15, 4.26, 2.82], [3.6, 4.11, 9.87], [1.06, 6.07, 8.11], [1.7, 9.06, 2.91], [6.03, 2.86, 9.72], [0.7, 4.74, 5.48], [7.73, 11.06, 3.43], [4.91, 7.8, 7.62], [2.92, 5.95, 3.73], [0.08, 0.4, 2.11], [7.64, 4.03, 1.99], [3.85, 1.64, 8.65], [5.61, 1.31, 1.09], [10.68, 9.2, 5.84], [1.5, 0.81, 8.89], [5.15, 9.81, 0.94], [4.79, 10.27, 3.38], [3.98, 9.82, 9.01], [10.01, 7.1, 9.6], [8.49, 6.21, 3.54], [6.45, 0.25, 9.26], [9.6, 6.24, 6.01], [10.17, 9.59, 8.46], [0.21, 2.8, 0.98], [5.68, 1.73, 3.68], [5.77, 4.88, 0.33], [3.17, 3.11, 2.53], [6.58, 0.09, 5.92], [0.13, 6.76, 3.6], [7.53, 8.75, 9.88], [2.7, 3.42, 7.34], [6.21, 7.54, 2.31], [0.73, 2.25, 6.69], [9.82, 9.6, 3.45], [3.92, 5.2, 6.05], [1.33, 8.76, 8.97], [0.73, 5.57, 0.26], [8.74, 1.48, 1.54], [4.13, 0.11, 6.68], [10.05, 0.83, 4.88], [5.31, 7.39, 10.63], [2.54, 0.4, 2.93], [8.95, 1.3, 7.28], [7.82, 3.78, 8.22], [2.89, 6.86, 9.68], [5.63, 5.2, 3.15], [5.53, 2.7, 6.73], [0.94, 2.55, 3.78], [8.9, 3.65, 10.73], [5.16, 7.41, 5.01], [2.67, 10.28, 0.4]], "Ta": [[9.38, 10.68, 1.99], [4.77, 3.36, 8.5], [3.18, 8.29, 8.39], [4.19, 5.71, 10.72], [5.3, 6.18, 6.58], [9.35, 3.22, 1.41], [0.95, 4.37, 7.42], [1.65, 1.96, 2.2], [10.0, 2.23, 6.1], [8.45, 4.97, 6.88], [4.56, 6.76, 3.37], [6.15, 11.08, 2.38], [3.23, 9.83, 2.11], [5.19, 1.33, 5.51], [0.74, 6.79, 10.03], [6.6, 8.33, 0.54], [0.8, 2.13, 10.21], [8.78, 8.29, 8.61], [10.19, 5.5, 4.31], [2.54, 1.31, 7.18]], "Ti": [[0.69, 9.45, 7.16], [7.33, 5.88, 2.29]], "Y": [[0.67, 10.52, 4.15], [8.09, 1.74, 9.3], [7.43, 5.12, 9.96], [5.9, 10.01, 7.7], [2.58, 3.9, 4.6], [0.52, 10.11, 10.53], [1.57, 6.88, 2.03], [5.33, 3.31, 1.97], [4.43, 0.42, 10.44], [8.61, 10.23, 5.32]]}}, "density": {"method": "The volume that VASP's r²SCAN+rVV10 gave after the learned potential's quench.", "known_error": "It was 4% from the measured density (root mean square) in 45 oxide glasses and dense films.", "g_per_cm3": 6.95}, "thermal_conductivity": {"method": "Calculated by the harmonic theory of Allen and Feldman, in r²SCAN+rVV10 without spin, by our plane-wave PAW DFT code. That relaxed the cell's atoms again at its volume, to 0.003 eV/Å, and found its force constants by perturbation theory, at 500 eV and Γ. They were interpolated to 4×4×4 wavevectors, with the long-ranged forces of the Born charges. A mode's diffusivity sums its couplings to the others by the heat flux, and we gave that sum's delta function a Gaussian's standard deviation of 1.1 meV, which is four spacings of the lower half of the modes. The modes have Bose–Einstein statistics, and the structure is frozen at every temperature. Anharmonicity, the long free paths of sound waves, any electrons' heat and a film's interfaces are left out.", "known_error": "It usually reads low, and it failed its check on films. For about 55 bulk oxide glasses at room temperature, it gave a median 0.8 of the measured value, and 0.65 to 1.1 for eight in ten. About a quarter of those were measured as diffusivities, which we multiplied by our own heat capacities. For 19 oxide and nitride films the median was 0.8 too, but that range was 0.5 to 1.6, and it predicted the changes between one laboratory's films no better than assuming none. In–Zn and In–Ga–Zn oxides read 0.45 to 0.75, and no oxide of Hf or Zr could be checked. Other temperatures are nearly unchecked, and the cold values can be much lower still, as Si₃N₄'s was at 100 K.", "at_300_k_w_per_m_k": 0.714, "along_x_y_and_z_at_300_k_w_per_m_k": [0.786, 0.675, 0.682], "by_temperature_w_per_m_k": {"100 K": 0.371, "150 K": 0.501, "200 K": 0.596, "250 K": 0.664, "300 K": 0.714, "400 K": 0.778, "500 K": 0.814, "600 K": 0.837}}, "dielectric_response": {"method": "Perturbation theory in r²SCAN+rVV10 by our DFT code, on a shifted 2×2×2 mesh, with the ions' part from the harmonic modes at Γ. One soft mode can dominate that part in a cell.", "known_error": "These weren't themselves checked against measurements. In 356 oxide cells both constants were a median 2% above those of a method in VASP, whose static constant erred by about 25% against measured oxides. That one was 1.6 to 1.8 times too high for five of nine films with much La or Zr, and only 0.4 to 0.6 of the four highest measured constants, those of Nb₂O₅, SrTa₂O₆, LaLuO₃ and a bismuth borate.", "electronic_dielectric_constant": 4.17, "static_dielectric_constant": 18.1, "mean_born_charges_e": {"O": -2.37, "Ta": 5.71, "Ti": 4.3, "Y": 4.05}}, "run_times": ["r²SCAN+rVV10 relaxation, perturbation theory with a field and Allen–Feldman sums in our DFT code (101 atoms): 561 s on 16 vCPUs (AMD EPYC)."]}